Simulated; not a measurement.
{"material": "amorphous Ga₀.₆Y₀.₄O₁.₅ on GaN", "family": "amorphous insulators on GaN and silicon carbide", "design": {"channel": "GaN", "host": "Ga", "guest": "Y", "share": 0.4, "nitrogen": 0}, "what": "one periodic stack of amorphous Ga₀.₆Y₀.₄O₁.₅ and GaN(0001), with two interfaces", "formula": "Ga149Y19H18N120O81", "method": "Quenched from the melt with the learned potential PET-MAD, and partly relaxed in r²SCAN with the channel's inner planes held. The barriers use this stack's line-up, HSE06 edges for the channel, and dielectric-dependent PBE0 edges for the vibrating glass. The channel is two mirrored halves, whose backs are capped with hydrogen and face each other across a gap.", "check_against_measurements": {"summary": "Barriers for holes were compared with 18 photoemission values from three groups, mostly of simple oxides on GaN. A change of insulator within one group's values was 0.63 eV off, against 1.03 eV for predicting no change, but among the metal oxides alone it was hardly better than predicting no change. Barriers for electrons failed the same check (1.6 eV off, no better than no change), and oxynitrides, the interface's own dipole and the other properties are unchecked.", "properties": {"barrier for holes": {"bar": "missed, with an error in a change of 0.63 eV, where 0.5 was allowed and predicting no change gives 1.03", "least_change_taken_as_resolved": "0.65 eV"}}, "failed": {"barrier for electrons": "an error in a change of 1.63 eV, against a bar of 0.50 and 1.60 for predicting no change"}}, "known_limit": "Against 12 measured cases on GaN and SiC, ten of this method's conduction edges were within about 0.8 eV, as often high as low. MgO's was about 3 eV too low, and that of an oxide of Al and Ti 1.5 eV too high. So a change in the barrier for electrons between insulators was no better than predicting none.", "caveats": ["By our own rule, a cell is partly crystallised if its cations' strongest Bragg peak is over half a perfect crystal's. Glassy ones have 0.15 to 0.4 of it, and some lie between.", "The hybrid's gaps of these glasses can miss those of real films by about 2 eV either way. Silica's is 9.9 eV against a measured 8.9 (Afanas'ev and Stesmans, 2000), and MgO's barriers on GaN are 2.3 eV for holes and 0.1 for electrons, against a measured 1.2 and 2.8 (Supardan and colleagues, 2019)."], "against_photoemission": "This very pair wasn't compared. In the check's Ga₂O₃ on GaN, the insulator's conduction edge over the channel's valence edge is 0.38 eV below one group's measured value, and the barrier for holes is within 0.1 eV of one group's measured value. This design may miss by another amount.", "quench_ps": 13.8, "partly_crystallised": false, "strongest_bragg_peak_of_the_cations": 0.244, "barriers_ev": {"electrons": 0.98, "holes": 1.176}, "r2scan_gap_at_one_k_point_ev": 2.135, "largest_force_left_ev_angstrom": 0.101, "structure_from_learned_potential": {"lattice_angstrom": [[9.567, 5.524, 0.0], [-9.567, 5.524, 0.0], [0.0, 0.0, 47.06]], "sites_fractional": [["Ga", 0.004, 0.5026, 0.5956], ["Ga", 0.1689, 0.8379, 0.5958], ["Ga", 0.0006, 0.0002, 0.5951], ["Ga", 0.1674, 0.3287, 0.5975], ["Ga", 0.3344, 0.671, 0.5969], ["Ga", 0.3361, 0.1724, 0.5955], ["Ga", 0.5024, 0.5051, 0.5976], ["Ga", 0.6662, 0.8379, 0.5953], ["Ga", 0.4989, 0.0068, 0.5961], ["Ga", 0.6708, 0.3377, 0.5962], ["Ga", 0.8336, 0.6695, 0.5967], ["Ga", 0.8335, 0.174, 0.5966], ["N", 0.1696, 0.6716, 0.5826], ["N", 0.3331, 0.0051, 0.5819], ["N", 0.1673, 0.1665, 0.5824], ["N", 0.3334, 0.501, 0.5842], ["N", 0.4997, 0.838, 0.5828], ["N", 0.5028, 0.3395, 0.5829], ["N", 0.6672, 0.6701, 0.583], ["N", 0.8343, 0.0038, 0.5827], ["N", 0.6657, 0.1702, 0.5822], ["N", 0.837, 0.5049, 0.5827], ["N", 0.9993, 0.8332, 0.5823], ["N", 0.0052, 0.3358, 0.5826], ["Ga", 0.1672, 0.6674, 0.5412], ["Ga", 0.3333, 0.0006, 0.5409], ["Ga", 0.1669, 0.167, 0.5409], ["Ga", 0.3333, 0.4999, 0.5419], ["Ga", 0.4996, 0.8339, 0.5412], ["Ga", 0.5006, 0.3344, 0.5413], ["Ga", 0.6667, 0.6667, 0.5413], ["Ga", 0.8334, 0.0007, 0.5412], ["Ga", 0.6665, 0.1671, 0.5411], ["Ga", 0.8338, 0.5007, 0.5412], ["Ga", 0.9998, 0.8329, 0.541], ["Ga", 0.0009, 0.3334, 0.5413], ["N", 0.0, 0.5, 0.5274], ["N", 0.1667, 0.8333, 0.5274], ["N", 0.0, 0.0, 0.5274], ["N", 0.1667, 0.3333, 0.5274], ["N", 0.3333, 0.6667, 0.5274], ["N", 0.3333, 0.1667, 0.5274], ["N", 0.5, 0.5, 0.5274], ["N", 0.6667, 0.8333, 0.5274], ["N", 0.5, 0.0, 0.5274], ["N", 0.6667, 0.3333, 0.5274], ["N", 0.8333, 0.6667, 0.5274], ["N", 0.8333, 0.1667, 0.5274], ["Ga", 0.0, 0.5, 0.4858], ["Ga", 0.1667, 0.8333, 0.4858], ["Ga", 0.0, 0.0, 0.4858], ["Ga", 0.1667, 0.3333, 0.4858], ["Ga", 0.3333, 0.6667, 0.4858], ["Ga", 0.3333, 0.1667, 0.4858], ["Ga", 0.5, 0.5, 0.4858], ["Ga", 0.6667, 0.8333, 0.4858], ["Ga", 0.5, 0.0, 0.4858], ["Ga", 0.6667, 0.3333, 0.4858], ["Ga", 0.8333, 0.6667, 0.4858], ["Ga", 0.8333, 0.1667, 0.4858], ["N", 0.1667, 0.6667, 0.4722], ["N", 0.3333, 1.0, 0.4722], ["N", 0.1667, 0.1667, 0.4722], ["N", 0.3333, 0.5, 0.4722], ["N", 0.5, 0.8333, 0.4722], ["N", 0.5, 0.3333, 0.4722], ["N", 0.6667, 0.6667, 0.4722], ["N", 0.8333, 1.0, 0.4722], ["N", 0.6667, 0.1667, 0.4722], ["N", 0.8333, 0.5, 0.4722], ["N", 0.0, 0.8333, 0.4722], ["N", 1.0, 0.3333, 0.4722], ["Ga", 0.1667, 0.6667, 0.4306], ["Ga", 0.3333, 1.0, 0.4306], ["Ga", 0.1667, 0.1667, 0.4306], ["Ga", 0.3333, 0.5, 0.4306], ["Ga", 0.5, 0.8333, 0.4306], ["Ga", 0.5, 0.3333, 0.4306], ["Ga", 0.6667, 0.6667, 0.4306], ["Ga", 0.8333, 1.0, 0.4306], ["Ga", 0.6667, 0.1667, 0.4306], ["Ga", 0.8333, 0.5, 0.4306], ["Ga", 0.0, 0.8333, 0.4306], ["Ga", 1.0, 0.3333, 0.4306], ["N", 0.0, 0.5, 0.417], ["N", 0.1667, 0.8333, 0.417], ["N", 0.0, 0.0, 0.417], ["N", 0.1667, 0.3333, 0.417], ["N", 0.3333, 0.6667, 0.417], ["N", 0.3333, 0.1667, 0.417], ["N", 0.5, 0.5, 0.417], ["N", 0.6667, 0.8333, 0.417], ["N", 0.5, 0.0, 0.417], ["N", 0.6667, 0.3333, 0.417], ["N", 0.8333, 0.6667, 0.417], ["N", 0.8333, 0.1667, 0.417], ["Ga", 0.0, 0.5, 0.3755], ["Ga", 0.1667, 0.8333, 0.3755], ["Ga", 0.0, 0.0, 0.3755], ["Ga", 0.1667, 0.3333, 0.3755], ["Ga", 0.3333, 0.6667, 0.3755], ["Ga", 0.3333, 0.1667, 0.3755], ["Ga", 0.5, 0.5, 0.3755], ["Ga", 0.6667, 0.8333, 0.3755], ["Ga", 0.5, 0.0, 0.3755], ["Ga", 0.6667, 0.3333, 0.3755], ["Ga", 0.8333, 0.6667, 0.3755], ["Ga", 0.8333, 0.1667, 0.3755], ["N", 0.1667, 0.6667, 0.3619], ["N", 0.3333, 1.0, 0.3619], ["N", 0.1667, 0.1667, 0.3619], ["N", 0.3333, 0.5, 0.3619], ["N", 0.5, 0.8333, 0.3619], ["N", 0.5, 0.3333, 0.3619], ["N", 0.6667, 0.6667, 0.3619], ["N", 0.8333, 1.0, 0.3619], ["N", 0.6667, 0.1667, 0.3619], ["N", 0.8333, 0.5, 0.3619], ["N", 0.0, 0.8333, 0.3619], ["N", 1.0, 0.3333, 0.3619], ["H", 0.3333, 1.0, 0.3402], ["H", 0.1667, 0.1667, 0.3402], ["H", 0.3333, 0.5, 0.3402], ["H", 0.5, 0.8333, 0.3402], ["H", 0.6667, 0.6667, 0.3402], ["H", 0.6667, 0.1667, 0.3402], ["H", 0.8333, 0.5, 0.3402], ["H", 0.0, 0.8333, 0.3402], ["H", 1.0, 0.3333, 0.3402], ["Ga", 0.9991, 0.4909, 0.0008], ["Ga", 0.158, 0.8258, 0.0025], ["Ga", 0.9898, 0.988, 0.0007], ["Ga", 0.163, 0.3277, 0.0007], ["Ga", 0.3292, 0.6661, 0.9988], ["Ga", 0.3291, 0.1634, 0.0002], ["Ga", 0.4966, 0.4967, 0.9989], ["Ga", 0.665, 0.8316, 0.9996], ["Ga", 0.4935, 0.9969, 0.9982], ["Ga", 0.6676, 0.3285, 0.0035], ["Ga", 0.8299, 0.6576, 0.0015], ["Ga", 0.8286, 0.1562, 0.9994], ["N", 0.1633, 0.6592, 0.0139], ["N", 0.3279, 0.9965, 0.0136], ["N", 0.1604, 0.1589, 0.0129], ["N", 0.3304, 0.4979, 0.0127], ["N", 0.4964, 0.832, 0.0127], ["N", 0.4983, 0.332, 0.0135], ["N", 0.6626, 0.6618, 0.0126], ["N", 0.8275, 0.9935, 0.0147], ["N", 0.6626, 0.1573, 0.0136], ["N", 0.8346, 0.4944, 0.015], ["N", 0.9927, 0.825, 0.0156], ["N", 0.9958, 0.3236, 0.0139], ["Ga", 0.1667, 0.6653, 0.0553], ["Ga", 0.3335, 1.0, 0.0551], ["Ga", 0.1657, 0.1653, 0.0549], ["Ga", 0.3333, 0.5004, 0.0547], ["Ga", 0.4997, 0.8336, 0.0545], ["Ga", 0.4995, 0.3337, 0.0553], ["Ga", 0.6661, 0.6664, 0.0548], ["Ga", 0.8325, 0.9993, 0.0555], ["Ga", 0.6663, 0.1641, 0.0552], ["Ga", 0.8344, 0.4999, 0.056], ["Ga", 0.9991, 0.8326, 0.0561], ["Ga", 0.9992, 0.3317, 0.0553], ["N", 0.0, 0.5, 0.0688], ["N", 0.1667, 0.8333, 0.0688], ["N", 0.0, 0.0, 0.0688], ["N", 0.1667, 0.3333, 0.0688], ["N", 0.3333, 0.6667, 0.0688], ["N", 0.3333, 0.1667, 0.0688], ["N", 0.5, 0.5, 0.0688], ["N", 0.6667, 0.8333, 0.0688], ["N", 0.5, 0.0, 0.0688], ["N", 0.6667, 0.3333, 0.0688], ["N", 0.8333, 0.6667, 0.0688], ["N", 0.8333, 0.1667, 0.0688], ["Ga", 0.0, 0.5, 0.1104], ["Ga", 0.1667, 0.8333, 0.1104], ["Ga", 0.0, 0.0, 0.1104], ["Ga", 0.1667, 0.3333, 0.1104], ["Ga", 0.3333, 0.6667, 0.1104], ["Ga", 0.3333, 0.1667, 0.1104], ["Ga", 0.5, 0.5, 0.1104], ["Ga", 0.6667, 0.8333, 0.1104], ["Ga", 0.5, 0.0, 0.1104], ["Ga", 0.6667, 0.3333, 0.1104], ["Ga", 0.8333, 0.6667, 0.1104], ["Ga", 0.8333, 0.1667, 0.1104], ["N", 0.1667, 0.6667, 0.124], ["N", 0.3333, 1.0, 0.124], ["N", 0.1667, 0.1667, 0.124], ["N", 0.3333, 0.5, 0.124], ["N", 0.5, 0.8333, 0.124], ["N", 0.5, 0.3333, 0.124], ["N", 0.6667, 0.6667, 0.124], ["N", 0.8333, 1.0, 0.124], ["N", 0.6667, 0.1667, 0.124], ["N", 0.8333, 0.5, 0.124], ["N", 0.0, 0.8333, 0.124], ["N", 1.0, 0.3333, 0.124], ["Ga", 0.1667, 0.6667, 0.1656], ["Ga", 0.3333, 1.0, 0.1656], ["Ga", 0.1667, 0.1667, 0.1656], ["Ga", 0.3333, 0.5, 0.1656], ["Ga", 0.5, 0.8333, 0.1656], ["Ga", 0.5, 0.3333, 0.1656], ["Ga", 0.6667, 0.6667, 0.1656], ["Ga", 0.8333, 1.0, 0.1656], ["Ga", 0.6667, 0.1667, 0.1656], ["Ga", 0.8333, 0.5, 0.1656], ["Ga", 0.0, 0.8333, 0.1656], ["Ga", 1.0, 0.3333, 0.1656], ["N", 0.0, 0.5, 0.1792], ["N", 0.1667, 0.8333, 0.1792], ["N", 0.0, 0.0, 0.1792], ["N", 0.1667, 0.3333, 0.1792], ["N", 0.3333, 0.6667, 0.1792], ["N", 0.3333, 0.1667, 0.1792], ["N", 0.5, 0.5, 0.1792], ["N", 0.6667, 0.8333, 0.1792], ["N", 0.5, 0.0, 0.1792], ["N", 0.6667, 0.3333, 0.1792], ["N", 0.8333, 0.6667, 0.1792], ["N", 0.8333, 0.1667, 0.1792], ["Ga", 0.0, 0.5, 0.2208], ["Ga", 0.1667, 0.8333, 0.2208], ["Ga", 0.0, 0.0, 0.2208], ["Ga", 0.1667, 0.3333, 0.2208], ["Ga", 0.3333, 0.6667, 0.2208], ["Ga", 0.3333, 0.1667, 0.2208], ["Ga", 0.5, 0.5, 0.2208], ["Ga", 0.6667, 0.8333, 0.2208], ["Ga", 0.5, 0.0, 0.2208], ["Ga", 0.6667, 0.3333, 0.2208], ["Ga", 0.8333, 0.6667, 0.2208], ["Ga", 0.8333, 0.1667, 0.2208], ["N", 0.1667, 0.6667, 0.2344], ["N", 0.3333, 1.0, 0.2344], ["N", 0.1667, 0.1667, 0.2344], ["N", 0.3333, 0.5, 0.2344], ["N", 0.5, 0.8333, 0.2344], ["N", 0.5, 0.3333, 0.2344], ["N", 0.6667, 0.6667, 0.2344], ["N", 0.8333, 1.0, 0.2344], ["N", 0.6667, 0.1667, 0.2344], ["N", 0.8333, 0.5, 0.2344], ["N", 0.0, 0.8333, 0.2344], ["N", 1.0, 0.3333, 0.2344], ["H", 0.3333, 1.0, 0.256], ["H", 0.1667, 0.1667, 0.256], ["H", 0.3333, 0.5, 0.256], ["H", 0.5, 0.8333, 0.256], ["H", 0.6667, 0.6667, 0.256], ["H", 0.6667, 0.1667, 0.256], ["H", 0.8333, 0.5, 0.256], ["H", 0.0, 0.8333, 0.256], ["H", 1.0, 0.3333, 0.256], ["O", 0.1709, 0.8651, 0.6346], ["Y", 0.8664, 0.5053, 0.6634], ["Ga", 0.1992, 0.3061, 0.7268], ["O", 0.3344, 0.671, 0.6364], ["Ga", 0.5199, 0.3413, 0.6521], ["Ga", 0.8115, 0.9571, 0.9366], ["O", 0.5415, 0.2967, 0.7373], ["O", 0.0725, 0.5573, 0.6915], ["O", 0.2398, 0.9342, 0.8406], ["Ga", 0.9821, 0.9229, 0.8975], ["Y", 0.9931, 0.8471, 0.8264], ["O", 0.7713, 0.3779, 0.795], ["O", 0.9325, 0.9229, 0.9647], ["O", 0.4693, 0.0008, 0.6349], ["O", 0.4656, 0.0166, 0.9593], ["O", 0.393, 0.0091, 0.7597], ["O", 0.7343, 0.163, 0.7532], ["O", 0.1784, 0.313, 0.6376], ["O", 0.4756, 0.5058, 0.9579], ["Ga", 0.8363, 0.464, 0.9462], ["Ga", 0.3188, 0.3327, 0.942], ["O", 0.5294, 0.6949, 0.684], ["Y", 0.8322, 0.1954, 0.7958], ["Ga", 0.0173, 0.8545, 0.6545], ["O", 0.4898, 0.9025, 0.8616], ["O", 0.173, 0.0214, 0.6767], ["O", 0.8262, 0.1772, 0.6344], ["Y", 0.6603, 0.5483, 0.9082], ["Y", 0.2734, 0.8392, 0.9315], ["O", 0.5948, 0.0283, 0.8014], ["Y", 0.8812, 0.7519, 0.7234], ["O", 0.358, 0.4411, 0.7501], ["O", 0.8047, 0.5619, 0.7476], ["O", 0.1132, 0.3648, 0.8563], ["Ga", 0.6726, 0.728, 0.8245], ["O", 0.9867, 0.7268, 0.6838], ["Ga", 0.1331, 0.3475, 0.8168], ["O", 0.1636, 0.3253, 0.9604], ["O", 0.8481, 0.1328, 0.9605], ["O", 0.9811, 0.4465, 0.9616], ["Ga", 0.6701, 0.6883, 0.6552], ["O", 0.8003, 0.8186, 0.6839], ["Y", 0.4796, 0.5084, 0.7105], ["Y", 0.1777, 0.4902, 0.6584], ["Ga", 0.5136, 0.1923, 0.9462], ["O", 0.0287, 0.4106, 0.7988], ["O", 0.0872, 0.8579, 0.9144], ["Ga", 0.9645, 0.793, 0.9456], ["O", 0.5012, 0.6589, 0.9069], ["O", 0.6854, 0.9938, 0.6921], ["O", 0.0407, 0.6981, 0.8021], ["O", 0.3056, 0.2421, 0.8452], ["O", 0.3113, 0.3303, 0.9041], ["O", 0.1335, 0.981, 0.7918], ["O", 0.6824, 0.3189, 0.9646], ["Y", 0.8531, 0.1941, 0.7148], ["Ga", 0.1528, 0.7538, 0.703], ["O", 0.8298, 0.6198, 0.9623], ["Ga", 0.1426, 0.5152, 0.7242], ["O", 0.555, 0.3122, 0.9172], ["O", 0.0166, 0.1794, 0.6866], ["O", 0.9764, 0.9714, 0.8614], ["Ga", 0.0408, 0.0559, 0.7716], ["Ga", 0.4358, 0.4773, 0.7849], ["O", 0.9838, 0.0744, 0.9163], ["O", 0.5266, 0.5129, 0.6378], ["O", 0.0024, 0.9962, 0.635], ["Ga", 0.656, 0.8326, 0.7104], ["Y", 0.9346, 0.1502, 0.8754], ["O", 0.3688, 0.0054, 0.8999], ["O", 0.3214, 0.46, 0.8147], ["Ga", 0.3104, 0.8765, 0.8692], ["O", 0.5566, 0.4448, 0.8698], ["Ga", 0.9531, 0.5153, 0.8085], ["O", 0.3516, 0.1913, 0.6358], ["Ga", 0.5598, 0.0121, 0.7624], ["Ga", 0.487, 0.6787, 0.9448], ["O", 0.5286, 0.1844, 0.8439], ["Ga", 0.5971, 0.0605, 0.8399], ["Y", 0.0185, 0.5068, 0.8827], ["O", 0.8849, 0.9334, 0.7503], ["O", 0.1231, 0.8006, 0.9647], ["Y", 0.6782, 0.4246, 0.8351], ["O", 0.1796, 0.1506, 0.7453], ["O", 0.5529, 0.6947, 0.8535], ["O", 0.7227, 0.9647, 0.9006], ["O", 0.7944, 0.3324, 0.696], ["O", 0.0134, 0.5031, 0.6344], ["O", 0.8198, 0.781, 0.917], ["O", 0.7846, 0.6554, 0.8343], ["Ga", 0.1728, 0.1873, 0.6661], ["O", 0.3532, 0.2011, 0.9609], ["O", 0.8522, 0.5201, 0.9097], ["Y", 0.3601, 0.4588, 0.8628], ["O", 0.4749, 0.1793, 0.6812], ["O", 0.7873, 0.1506, 0.8436], ["O", 0.3395, 0.6922, 0.9591], ["O", 0.8968, 0.4841, 0.8464], ["O", 0.2646, 0.4854, 0.7021], ["O", 0.3065, 0.2809, 0.697], ["Y", 0.3453, 0.1355, 0.8133], ["Ga", 0.624, 0.3073, 0.7033], ["O", 0.5775, 0.6578, 0.7904], ["O", 0.0276, 0.1732, 0.7986], ["Y", 0.8459, 0.0297, 0.6569], ["O", 0.9691, 0.3216, 0.9074], ["O", 0.679, 0.3619, 0.635], ["O", 0.8029, 0.8838, 0.8044], ["O", 0.1189, 0.8673, 0.7308], ["O", 0.6313, 0.4651, 0.6843], ["O", 0.3214, 0.8864, 0.687], ["Y", 0.4052, 0.2052, 0.8825], ["Ga", 0.7031, 0.8156, 0.7684], ["O", 0.2038, 0.6852, 0.7386], ["Y", 0.4787, 0.8496, 0.6625], ["Ga", 0.9938, 0.289, 0.9436], ["Ga", 0.6721, 0.4077, 0.7654], ["O", 0.659, 0.8343, 0.6353], ["O", 0.5263, 0.3736, 0.7942], ["Y", 0.1912, 0.8225, 0.7698], ["Y", 0.3102, 0.089, 0.7191], ["Ga", 0.5798, 0.8192, 0.8822], ["O", 0.2182, 0.7082, 0.8894], ["Ga", 0.3289, 0.0192, 0.6551], ["O", 0.5926, 0.8746, 0.748], ["O", 0.0514, 0.3364, 0.7383], ["O", 0.6494, 0.8281, 0.9598], ["O", 0.8367, 0.6886, 0.6372], ["O", 0.6594, 0.6964, 0.7338]]}, "structure_after_r2scan": {"lattice_angstrom": [[9.567, 5.524, 0.0], [-9.567, 5.524, 0.0], [0.0, 0.0, 47.06]], "sites_fractional": [["Ga", 0.0057, 0.503, 0.5959], ["Ga", 0.1712, 0.8392, 0.5957], ["Ga", 0.0028, 0.0009, 0.5951], ["Ga", 0.1697, 0.3298, 0.5976], ["Ga", 0.3364, 0.6718, 0.5971], ["Ga", 0.3389, 0.1734, 0.5955], ["Ga", 0.5049, 0.506, 0.5976], ["Ga", 0.6687, 0.8386, 0.5954], ["Ga", 0.5012, 0.0076, 0.596], ["Ga", 0.6732, 0.3388, 0.5964], ["Ga", 0.8359, 0.6705, 0.5967], ["Ga", 0.8353, 0.1735, 0.5962], ["N", 0.1715, 0.6724, 0.5827], ["N", 0.3355, 0.0062, 0.5818], ["N", 0.1698, 0.1675, 0.5825], ["N", 0.3357, 0.502, 0.5842], ["N", 0.5019, 0.8388, 0.5829], ["N", 0.5053, 0.3406, 0.5828], ["N", 0.6695, 0.671, 0.583], ["N", 0.8365, 0.0039, 0.5825], ["N", 0.6677, 0.1714, 0.5822], ["N", 0.8393, 0.5059, 0.5828], ["N", 0.0016, 0.8341, 0.5823], ["N", 0.0072, 0.3366, 0.5827], ["Ga", 0.1674, 0.6675, 0.5413], ["Ga", 0.3336, 0.0008, 0.5409], ["Ga", 0.1672, 0.1671, 0.541], ["Ga", 0.3335, 0.5001, 0.542], ["Ga", 0.4999, 0.8341, 0.5413], ["Ga", 0.501, 0.3346, 0.5414], ["Ga", 0.667, 0.6668, 0.5414], ["Ga", 0.8337, 0.0007, 0.5412], ["Ga", 0.6666, 0.1672, 0.5411], ["Ga", 0.8342, 0.5009, 0.5414], ["Ga", 1.0, 0.833, 0.541], ["Ga", 0.0012, 0.3336, 0.5414], ["N", 0.0, 0.5, 0.5274], ["N", 0.1667, 0.8333, 0.5274], ["N", 0.0, 0.0, 0.5274], ["N", 0.1667, 0.3333, 0.5274], ["N", 0.3333, 0.6667, 0.5274], ["N", 0.3333, 0.1667, 0.5274], ["N", 0.5, 0.5, 0.5274], ["N", 0.6667, 0.8333, 0.5274], ["N", 0.5, 0.0, 0.5274], ["N", 0.6667, 0.3333, 0.5274], ["N", 0.8333, 0.6667, 0.5274], ["N", 0.8333, 0.1667, 0.5274], ["Ga", 0.0, 0.5, 0.4858], ["Ga", 0.1667, 0.8333, 0.4858], ["Ga", 0.0, 0.0, 0.4858], ["Ga", 0.1667, 0.3333, 0.4858], ["Ga", 0.3333, 0.6667, 0.4858], ["Ga", 0.3333, 0.1667, 0.4858], ["Ga", 0.5, 0.5, 0.4858], ["Ga", 0.6667, 0.8333, 0.4858], ["Ga", 0.5, 0.0, 0.4858], ["Ga", 0.6667, 0.3333, 0.4858], ["Ga", 0.8333, 0.6667, 0.4858], ["Ga", 0.8333, 0.1667, 0.4858], ["N", 0.1667, 0.6667, 0.4722], ["N", 0.3333, 1.0, 0.4722], ["N", 0.1667, 0.1667, 0.4722], ["N", 0.3333, 0.5, 0.4722], ["N", 0.5, 0.8333, 0.4722], ["N", 0.5, 0.3333, 0.4722], ["N", 0.6667, 0.6667, 0.4722], ["N", 0.8333, 1.0, 0.4722], ["N", 0.6667, 0.1667, 0.4722], ["N", 0.8333, 0.5, 0.4722], ["N", 0.0, 0.8333, 0.4722], ["N", 1.0, 0.3333, 0.4722], ["Ga", 0.1667, 0.6667, 0.4306], ["Ga", 0.3333, 1.0, 0.4306], ["Ga", 0.1667, 0.1667, 0.4306], ["Ga", 0.3333, 0.5, 0.4306], ["Ga", 0.5, 0.8333, 0.4306], ["Ga", 0.5, 0.3333, 0.4306], ["Ga", 0.6667, 0.6667, 0.4306], ["Ga", 0.8333, 1.0, 0.4306], ["Ga", 0.6667, 0.1667, 0.4306], ["Ga", 0.8333, 0.5, 0.4306], ["Ga", 0.0, 0.8333, 0.4306], ["Ga", 1.0, 0.3333, 0.4306], ["N", 0.0, 0.5, 0.417], ["N", 0.1667, 0.8333, 0.417], ["N", 0.0, 0.0, 0.417], ["N", 0.1667, 0.3333, 0.417], ["N", 0.3333, 0.6667, 0.417], ["N", 0.3333, 0.1667, 0.417], ["N", 0.5, 0.5, 0.417], ["N", 0.6667, 0.8333, 0.417], ["N", 0.5, 0.0, 0.417], ["N", 0.6667, 0.3333, 0.417], ["N", 0.8333, 0.6667, 0.417], ["N", 0.8333, 0.1667, 0.417], ["Ga", 0.0, 0.5, 0.3755], ["Ga", 0.1667, 0.8333, 0.3755], ["Ga", 0.0, 0.0, 0.3755], ["Ga", 0.1667, 0.3333, 0.3755], ["Ga", 0.3333, 0.6667, 0.3755], ["Ga", 0.3333, 0.1667, 0.3755], ["Ga", 0.5, 0.5, 0.3755], ["Ga", 0.6667, 0.8333, 0.3755], ["Ga", 0.5, 0.0, 0.3755], ["Ga", 0.6667, 0.3333, 0.3755], ["Ga", 0.8333, 0.6667, 0.3755], ["Ga", 0.8333, 0.1667, 0.3755], ["N", 0.1667, 0.6667, 0.3619], ["N", 0.3333, 1.0, 0.3619], ["N", 0.1667, 0.1667, 0.3619], ["N", 0.3333, 0.5, 0.3619], ["N", 0.5, 0.8333, 0.3619], ["N", 0.5, 0.3333, 0.3619], ["N", 0.6667, 0.6667, 0.3619], ["N", 0.8333, 1.0, 0.3619], ["N", 0.6667, 0.1667, 0.3619], ["N", 0.8333, 0.5, 0.3619], ["N", 0.0, 0.8333, 0.3619], ["N", 1.0, 0.3333, 0.3619], ["H", 0.3333, 1.0, 0.3402], ["H", 0.1667, 0.1667, 0.3402], ["H", 0.3333, 0.5, 0.3402], ["H", 0.5, 0.8333, 0.3402], ["H", 0.6667, 0.6667, 0.3402], ["H", 0.6667, 0.1667, 0.3402], ["H", 0.8333, 0.5, 0.3402], ["H", 0.0, 0.8333, 0.3402], ["H", 1.0, 0.3333, 0.3402], ["Ga", 0.9997, 0.4927, 0.0004], ["Ga", 0.1585, 0.8274, 0.0019], ["Ga", 0.9905, 0.9896, 0.0003], ["Ga", 0.164, 0.3296, 0.0002], ["Ga", 0.3299, 0.6682, 0.9983], ["Ga", 0.3296, 0.1651, 0.9997], ["Ga", 0.4976, 0.499, 0.9985], ["Ga", 0.6657, 0.8336, 0.9992], ["Ga", 0.4945, 0.9993, 0.9979], ["Ga", 0.6685, 0.33, 0.003], ["Ga", 0.8305, 0.6595, 0.0009], ["Ga", 0.8299, 0.1582, 0.999], ["N", 0.164, 0.661, 0.0136], ["N", 0.3285, 0.9982, 0.0133], ["N", 0.1613, 0.1607, 0.0127], ["N", 0.3313, 0.4997, 0.0124], ["N", 0.4972, 0.8339, 0.0125], ["N", 0.4991, 0.3336, 0.0132], ["N", 0.6636, 0.6638, 0.0124], ["N", 0.8285, 0.9952, 0.0144], ["N", 0.664, 0.1592, 0.0134], ["N", 0.8353, 0.4962, 0.0147], ["N", 0.9932, 0.8266, 0.0153], ["N", 0.9969, 0.3256, 0.0137], ["Ga", 0.1667, 0.6656, 0.0551], ["Ga", 0.3334, 0.0001, 0.0549], ["Ga", 0.1657, 0.1655, 0.0548], ["Ga", 0.3333, 0.5006, 0.0545], ["Ga", 0.4997, 0.8339, 0.0543], ["Ga", 0.4996, 0.3339, 0.0551], ["Ga", 0.6662, 0.6666, 0.0546], ["Ga", 0.8325, 0.9994, 0.0552], ["Ga", 0.6663, 0.1643, 0.055], ["Ga", 0.8344, 0.5002, 0.0558], ["Ga", 0.999, 0.8327, 0.0558], ["Ga", 0.9993, 0.3319, 0.0551], ["N", 0.0, 0.5, 0.0688], ["N", 0.1667, 0.8333, 0.0688], ["N", 0.0, 0.0, 0.0688], ["N", 0.1667, 0.3333, 0.0688], ["N", 0.3333, 0.6667, 0.0688], ["N", 0.3333, 0.1667, 0.0688], ["N", 0.5, 0.5, 0.0688], ["N", 0.6667, 0.8333, 0.0688], ["N", 0.5, 0.0, 0.0688], ["N", 0.6667, 0.3333, 0.0688], ["N", 0.8333, 0.6667, 0.0688], ["N", 0.8333, 0.1667, 0.0688], ["Ga", 0.0, 0.5, 0.1104], ["Ga", 0.1667, 0.8333, 0.1104], ["Ga", 0.0, 0.0, 0.1104], ["Ga", 0.1667, 0.3333, 0.1104], ["Ga", 0.3333, 0.6667, 0.1104], ["Ga", 0.3333, 0.1667, 0.1104], ["Ga", 0.5, 0.5, 0.1104], ["Ga", 0.6667, 0.8333, 0.1104], ["Ga", 0.5, 0.0, 0.1104], ["Ga", 0.6667, 0.3333, 0.1104], ["Ga", 0.8333, 0.6667, 0.1104], ["Ga", 0.8333, 0.1667, 0.1104], ["N", 0.1667, 0.6667, 0.124], ["N", 0.3333, 1.0, 0.124], ["N", 0.1667, 0.1667, 0.124], ["N", 0.3333, 0.5, 0.124], ["N", 0.5, 0.8333, 0.124], ["N", 0.5, 0.3333, 0.124], ["N", 0.6667, 0.6667, 0.124], ["N", 0.8333, 1.0, 0.124], ["N", 0.6667, 0.1667, 0.124], ["N", 0.8333, 0.5, 0.124], ["N", 0.0, 0.8333, 0.124], ["N", 1.0, 0.3333, 0.124], ["Ga", 0.1667, 0.6667, 0.1656], ["Ga", 0.3333, 1.0, 0.1656], ["Ga", 0.1667, 0.1667, 0.1656], ["Ga", 0.3333, 0.5, 0.1656], ["Ga", 0.5, 0.8333, 0.1656], ["Ga", 0.5, 0.3333, 0.1656], ["Ga", 0.6667, 0.6667, 0.1656], ["Ga", 0.8333, 1.0, 0.1656], ["Ga", 0.6667, 0.1667, 0.1656], ["Ga", 0.8333, 0.5, 0.1656], ["Ga", 0.0, 0.8333, 0.1656], ["Ga", 1.0, 0.3333, 0.1656], ["N", 0.0, 0.5, 0.1792], ["N", 0.1667, 0.8333, 0.1792], ["N", 0.0, 0.0, 0.1792], ["N", 0.1667, 0.3333, 0.1792], ["N", 0.3333, 0.6667, 0.1792], ["N", 0.3333, 0.1667, 0.1792], ["N", 0.5, 0.5, 0.1792], ["N", 0.6667, 0.8333, 0.1792], ["N", 0.5, 0.0, 0.1792], ["N", 0.6667, 0.3333, 0.1792], ["N", 0.8333, 0.6667, 0.1792], ["N", 0.8333, 0.1667, 0.1792], ["Ga", 0.0, 0.5, 0.2208], ["Ga", 0.1667, 0.8333, 0.2208], ["Ga", 0.0, 0.0, 0.2208], ["Ga", 0.1667, 0.3333, 0.2208], ["Ga", 0.3333, 0.6667, 0.2208], ["Ga", 0.3333, 0.1667, 0.2208], ["Ga", 0.5, 0.5, 0.2208], ["Ga", 0.6667, 0.8333, 0.2208], ["Ga", 0.5, 0.0, 0.2208], ["Ga", 0.6667, 0.3333, 0.2208], ["Ga", 0.8333, 0.6667, 0.2208], ["Ga", 0.8333, 0.1667, 0.2208], ["N", 0.1667, 0.6667, 0.2344], ["N", 0.3333, 1.0, 0.2344], ["N", 0.1667, 0.1667, 0.2344], ["N", 0.3333, 0.5, 0.2344], ["N", 0.5, 0.8333, 0.2344], ["N", 0.5, 0.3333, 0.2344], ["N", 0.6667, 0.6667, 0.2344], ["N", 0.8333, 1.0, 0.2344], ["N", 0.6667, 0.1667, 0.2344], ["N", 0.8333, 0.5, 0.2344], ["N", 0.0, 0.8333, 0.2344], ["N", 1.0, 0.3333, 0.2344], ["H", 0.3333, 1.0, 0.256], ["H", 0.1667, 0.1667, 0.256], ["H", 0.3333, 0.5, 0.256], ["H", 0.5, 0.8333, 0.256], ["H", 0.6667, 0.6667, 0.256], ["H", 0.6667, 0.1667, 0.256], ["H", 0.8333, 0.5, 0.256], ["H", 0.0, 0.8333, 0.256], ["H", 1.0, 0.3333, 0.256], ["O", 0.1756, 0.8699, 0.6344], ["Y", 0.8725, 0.5117, 0.6637], ["Ga", 0.2075, 0.3156, 0.7271], ["O", 0.3377, 0.6732, 0.6365], ["Ga", 0.5263, 0.345, 0.6524], ["Ga", 0.8148, 0.9644, 0.9363], ["O", 0.5509, 0.3121, 0.7375], ["O", 0.0794, 0.5636, 0.6917], ["O", 0.2499, 0.9494, 0.8408], ["Ga", 0.987, 0.9323, 0.8974], ["Y", 0.0038, 0.8601, 0.8265], ["O", 0.7816, 0.3915, 0.7955], ["O", 0.9364, 0.9288, 0.9639], ["O", 0.4736, 0.0024, 0.6348], ["O", 0.4672, 0.0211, 0.9591], ["O", 0.4017, 0.0203, 0.759], ["O", 0.7419, 0.1759, 0.7533], ["O", 0.183, 0.3167, 0.6376], ["O", 0.4778, 0.5108, 0.9576], ["Ga", 0.8376, 0.4675, 0.9459], ["Ga", 0.3214, 0.3375, 0.9415], ["O", 0.5345, 0.6983, 0.6841], ["Y", 0.841, 0.2094, 0.7957], ["Ga", 0.0236, 0.8597, 0.6546], ["O", 0.4976, 0.9154, 0.8617], ["O", 0.1787, 0.028, 0.6764], ["O", 0.8275, 0.1729, 0.6339], ["Y", 0.6624, 0.5558, 0.9092], ["Y", 0.2783, 0.8479, 0.9313], ["O", 0.6028, 0.0431, 0.8015], ["Y", 0.8896, 0.7611, 0.7236], ["O", 0.3665, 0.4484, 0.7506], ["O", 0.8173, 0.5719, 0.7475], ["O", 0.1218, 0.3756, 0.856], ["Ga", 0.6829, 0.742, 0.8243], ["O", 0.9938, 0.7332, 0.6839], ["Ga", 0.1419, 0.3594, 0.8164], ["O", 0.166, 0.3297, 0.96], ["O", 0.8502, 0.1375, 0.9601], ["O", 0.9823, 0.45, 0.9612], ["Ga", 0.675, 0.6903, 0.6554], ["O", 0.8053, 0.8222, 0.6839], ["Y", 0.4882, 0.5145, 0.7113], ["Y", 0.1823, 0.4933, 0.6591], ["Ga", 0.5149, 0.1964, 0.9457], ["O", 0.0388, 0.4239, 0.7984], ["O", 0.0906, 0.8647, 0.9139], ["Ga", 0.9666, 0.7974, 0.945], ["O", 0.5043, 0.6662, 0.9065], ["O", 0.6909, 0.9983, 0.6919], ["O", 0.0538, 0.7117, 0.8027], ["O", 0.3169, 0.257, 0.8447], ["O", 0.3166, 0.3398, 0.9037], ["O", 0.1439, 0.993, 0.7917], ["O", 0.6841, 0.3216, 0.9641], ["Y", 0.8587, 0.1998, 0.7149], ["Ga", 0.1599, 0.7604, 0.7032], ["O", 0.8303, 0.6237, 0.9617], ["Ga", 0.1484, 0.5221, 0.7247], ["O", 0.5577, 0.3206, 0.9175], ["O", 0.0204, 0.1849, 0.6862], ["O", 0.9835, 0.9827, 0.8613], ["Ga", 0.0486, 0.0657, 0.7716], ["Ga", 0.4456, 0.49, 0.7854], ["O", 0.9881, 0.0835, 0.916], ["O", 0.5318, 0.5151, 0.6376], ["O", 0.0036, 0.9967, 0.6347], ["Ga", 0.6615, 0.8376, 0.7104], ["Y", 0.9448, 0.1632, 0.8749], ["O", 0.3743, 0.0175, 0.9004], ["O", 0.3301, 0.4747, 0.8147], ["Ga", 0.3192, 0.8905, 0.8694], ["O", 0.5649, 0.4577, 0.87], ["Ga", 0.9636, 0.5283, 0.8089], ["O", 0.3601, 0.1943, 0.6354], ["Ga", 0.5687, 0.0237, 0.7626], ["Ga", 0.4887, 0.6836, 0.9445], ["O", 0.5384, 0.1977, 0.8441], ["Ga", 0.6067, 0.0737, 0.8401], ["Y", 0.0265, 0.518, 0.8831], ["O", 0.894, 0.9434, 0.7499], ["O", 0.124, 0.8027, 0.9641], ["Y", 0.6882, 0.4387, 0.8355], ["O", 0.1848, 0.1573, 0.7447], ["O", 0.561, 0.7076, 0.853], ["O", 0.7251, 0.9732, 0.9012], ["O", 0.7999, 0.337, 0.6957], ["O", 0.0175, 0.5047, 0.6346], ["O", 0.8238, 0.7885, 0.9163], ["O", 0.7947, 0.6684, 0.8332], ["Ga", 0.1774, 0.1939, 0.6668], ["O", 0.3542, 0.2049, 0.9604], ["O", 0.8554, 0.5261, 0.9095], ["Y", 0.3687, 0.4719, 0.8625], ["O", 0.4818, 0.1864, 0.6816], ["O", 0.7971, 0.162, 0.8434], ["O", 0.3412, 0.697, 0.9588], ["O", 0.9069, 0.4971, 0.8468], ["O", 0.2713, 0.4917, 0.7028], ["O", 0.3139, 0.2887, 0.6968], ["Y", 0.3566, 0.1484, 0.8133], ["Ga", 0.6314, 0.3155, 0.7037], ["O", 0.5861, 0.6706, 0.7905], ["O", 0.0361, 0.1857, 0.798], ["Y", 0.85, 0.031, 0.6574], ["O", 0.9751, 0.3302, 0.9071], ["O", 0.6851, 0.3665, 0.6349], ["O", 0.8132, 0.8974, 0.804], ["O", 0.1278, 0.8759, 0.7307], ["O", 0.6397, 0.4728, 0.6842], ["O", 0.3274, 0.892, 0.6866], ["Y", 0.4123, 0.2169, 0.882], ["Ga", 0.7127, 0.8274, 0.7683], ["O", 0.2112, 0.6932, 0.7387], ["Y", 0.4833, 0.8523, 0.6626], ["Ga", 0.9964, 0.2932, 0.9431], ["Ga", 0.6822, 0.4203, 0.7657], ["O", 0.6633, 0.8354, 0.6352], ["O", 0.5364, 0.3864, 0.7946], ["Y", 0.2016, 0.8321, 0.7699], ["Y", 0.3161, 0.0961, 0.7192], ["Ga", 0.5849, 0.8285, 0.8822], ["O", 0.2261, 0.7205, 0.8891], ["Ga", 0.3348, 0.0235, 0.6552], ["O", 0.6028, 0.8868, 0.7481], ["O", 0.0565, 0.3419, 0.7381], ["O", 0.6514, 0.8322, 0.9595], ["O", 0.8418, 0.6911, 0.6371], ["O", 0.6675, 0.7046, 0.7341]]}, "definitions": "The barrier for holes is the channel's valence edge less the insulator's, and that for electrons is the insulator's conduction edge less the channel's. By our own rule, the glass's valence edge passes over one filled level for every 20 anions, which in oxides usually puts it 0.2 to 0.7 eV under the highest, and with nitrogen can put it further. Its conduction edge passes over up to as many empty levels that are spread over fewer than ten atoms.", "run_times": ["r²SCAN and HSE06 on the channel's crystal (4 atoms): 11 s on 16 vCPUs (Intel Xeon).", "melt, quench and vibrations of the glass with PET-MAD, 6 runs (110 atoms): 1,584 to 2,793 s each on 4 vCPUs (AMD EPYC).", "r²SCAN relaxation of the glass in the DFT code, 6 runs (110 atoms): 148 to 642 s each on 16 vCPUs (AMD EPYC).", "levels of the glass in the DFT code, once with HSE06 and twice with dielectric-dependent PBE0, 6 runs (110 atoms): 291 to 576 s each on 16 vCPUs (AMD EPYC).", "melt and quench of the insulator on the channel with PET-MAD, 10 runs (297 atoms): 1,192 to 2,265 s each on 16 vCPUs (AMD EPYC, Intel Xeon).", "r²SCAN relaxation of the stack in the DFT code, 10 runs (387 atoms): 355 to 868 s each on 16 vCPUs (AMD EPYC)."]}